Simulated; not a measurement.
{"formula": "BaSr", "space_group": "Cmmm", "property": "plasma frequency and Fermi velocity", "method": {"name": "r²SCAN", "program": "The DFT code and BoltzTraP2 26.3.1", "known_error": "In our tests on 28 metals, its plasma frequencies missed the measured ones by 13% in the median and were mostly too high, most of all in the magnets Fe and FeSn, at 1.7 and 2.6 times the measured."}, "notes": ["BoltzTraP2 interpolated the bands from 1928 irreducible k-points. The sums over the Fermi surface are at 300 K, without spin–orbit coupling. The plasma frequency is Drude's, unscreened. All electrons are taken to have one mean free path λ, which isn't calculated. Correlations that make electrons heavier are left out.", "These are the figures of the magnetic order that is given, and can change much with that order."], "caution": "The crystal's structure or ground state is in some doubt; see the notes after the results.", "values": {"plasma_frequency_eV": 2.07, "rms_fermi_velocity_1e5_m_per_s": 3.93, "resistivity_times_mean_free_path_1e-16_ohm_m2": 48.4, "lowest_plasma_frequency_eV": 1.86, "highest_plasma_frequency_eV": 2.36, "resistivity_times_mean_free_path_along_best_axis_1e-16_ohm_m2": 36.4, "resistivity_times_mean_free_path_along_worst_axis_1e-16_ohm_m2": 59.9}, "structure": {"cell": {"a": 5.071, "b": 6.866, "c": 7.091}, "sites": [["Ba", "2a", 0, 0, 0], ["Sr", "2c", 0.5, 0, 0.5]], "relaxed_in": "r²SCAN", "starting_structure": "a calculated one from the Materials Project"}, "ground_state": {"method": "r²SCAN", "program": "dft", "energy_above_hull_meV_per_atom": 2, "magnetic_order": "ferromagnetic"}, "notes_on_the_results": {"notes": ["The plasma frequency is 2.36 eV along a, 1.95 along b and 1.86 along c, with a root mean square of 2.07.", "The resistivity times λ is 36.4 × 10⁻¹⁶ Ω m² along a, 56.2 along b and 59.9 along c, with a harmonic mean of 48.4.", "The mean plasma frequency is 1.58 eV for the majority spin and 1.33 eV for the minority spin, which add in squares. In these sums the two spins have 0.34 and 0.32 states per eV and atom, with root-mean-square velocities of 4.19 and 3.63 × 10⁵ m/s. With one relaxation time, the current's spin polarisation is 17%, in favour of the majority spin.", "The remaining notes are on the crystal's structure and ground state.", "DFT often gives a metal weak moments that the real one lacks, so this one's may not be real."]}, "run_times": {"this_property": ["r²SCAN single point with band energies (2 atoms, 1,690 k-points, bands at 125 k-points, spin-polarised): 67 s on 4 vCPUs (AMD EPYC).", "r²SCAN single point with band energies, 6 runs (2 atoms, 1,690 k-points, spin-polarised): from 18 s (bands at 320 k-points) to 32 s (bands at 1,928 k-points) on 16 vCPUs (AMD EPYC), summing to 2.6 min.", "BoltzTraP2, band interpolation and Boltzmann transport, 4 runs (2 atoms, 9 bands): from 5 s (125 irreducible k-points) to 34 s (1,928 irreducible k-points) on 4 vCPUs (AMD EPYC), summing to 56 s.", "Together these used 49 vCPU-minutes."]}}